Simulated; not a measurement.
{"formula": "Ga2Ti5N3", "space_group": "R-3m", "property": "optical response and colour of a metal", "method": {"name": "r²SCAN", "program": "dft", "known_error": "In our tests on 21 metals, its reflectance near 633 nm missed the measured one by 4 percentage points in the median, but by 19 to 28 in copper, TiN and AuAl₂, and in an earlier test by 38 in VN."}, "notes": ["The spectrum is that of independent particles, without local fields or spin–orbit coupling. The free electrons' damping isn't calculated, but taken as 0.1 eV. The transitions between bands are smeared by 0.1 eV, and their lifetimes, which would smooth peaks and dips, are left out.", "A reflectance is a flat surface's at normal incidence, and the colour is that of its mirror reflection in daylight. They and ε are means over polarisations. The film is free-standing and has that mean ε, and the sunlight is AM1.5G. The sphere is far smaller than the wavelength, and a value for a range is a mean over photon energy.", "The lowest plasmon is taken as the first energy at which ε₁ rises through zero with an ε₂ under 2, or under 5 if that zero is sharp. The strongest peak of energy loss can lie far higher. Over 8 eV ε₁ often grazes zero, so the plasmon can be many eV wide, and another zero could have counted. Its energy hasn't been tested against measurement."], "structure": {"cell": {"a": 2.998, "c": 47.041}, "sites": [["Ga", "6c", 0, 0, 0.0961], ["Ti", "3a", 0, 0, 0], ["Ti", "6c", 0, 0, 0.1912], ["Ti", "6c", 0, 0, 0.283], ["N", "3b", 0, 0, 0.5], ["N", "6c", 0, 0, 0.3598]], "relaxed_in": "r²SCAN", "starting_structure": "a calculated one, made by putting other elements into a structure from the Materials Project or the Crystallography Open Database and relaxing it with the learned potential PET-OMat"}, "values": {"unscreened_plasma_energy_of_free_electrons_eV": 2.93, "least_unscreened_plasma_energy_over_polarisations_eV": 2.59, "polarisation_of_plasmon_and_onset": "across c", "lowest_plasmon_eV": 15.31, "interband_onset_eV": null, "reflectance_percent": {"450 nm": 54, "550 nm": 55, "633 nm": 57, "650 nm": 58}, "permittivity_at_633_nm": {"ε1": -2.4, "ε2": 22}, "interband_ε2": {"0.5 eV": 60, "0.75 eV": 45, "1 eV": 36, "1.25 eV": 35, "1.5 eV": 32, "2 eV": 22, "3 eV": 11, "5 eV": 12}, "plasmonic_quality_−ε1/ε2_at_633_nm": 0.11, "colour_CIELAB": {"L*": 79, "a*": 0, "b*": 2, "C*": 2}, "sunlight_absorbed_by_an_opaque_piece_percent": 42, "daylight_through_a_10_nm_film_percent": 22, "width_of_hyperbolic_range_eV": 0.0, "absorption_of_a_small_sphere_in_water_um2_per_um3": {"400 to 700 nm": 17, "700 to 1350 nm": 4.2}, "mean_interband_ε2_from_800_to_2500_nm": 40}, "ground_state": {"method": "r²SCAN", "program": "dft", "energy_above_hull_meV_per_atom": 13, "magnetic_order": "none"}, "notes_on_the_results": {"notes": ["The free electrons' plasma energy is 2.93 eV (3.1 across c and 2.6 along c). The plasmon is given for light polarised across c, where the crystal conducts best. That polarisation's ε₁ first rises through zero at 0.51 eV, but with an ε₂ of 61 that is too damped to count as a plasmon. The lowest zero that is sharp, or has little loss, is the plasmon at 15.31 eV.", "Up to 8 eV, the mean ε₂ of the transitions between bands has a local peak of 12 at 5.1 eV. For light polarised across c, the ε₂ of the transitions between bands is already over 1 at 0.3 eV, the lowest energy that is looked at, so no onset is given. A clear window, in which it stays under 1 just above the plasmon, is looked for only where the plasmon lies under 5 eV.", "At 633 nm, depending on the polarisation, it reflects 58% across c and 55% along c, a contrast of 3 points.", "The absorption of a small sphere of it in water has no strong, clear peak between 0.5 and 5 eV, but rises to 35 μm² per μm³ by 5 eV. The sphere's plasmon needs ε₁ near −3.5 and a small ε₂.", "From 3.43 eV to 3.78 eV, ε₁ is negative for one polarisation and positive for another, and that is the widest of several such stretches. But to count as hyperbolic it has to be larger in size than ε₂ in both, and no such range is 0.05 eV wide. Within that stretch it comes nearest at 3.52 eV, where ε is 0.93 + 8.9i across c and −0.57 + 8.7i along c."]}, "run_times": {"this_property": ["r²SCAN single point with independent-particle optics (10 atoms, 529 k-points, 65 empty bands): 9.2 min on 4 vCPUs (AMD EPYC)."]}}